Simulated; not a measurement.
{"formula": "UGe3", "space_group": "Pm-3m", "property": "plasma frequency and Fermi velocity", "method": {"name": "r²SCAN", "program": "The DFT code and BoltzTraP2 26.3.1", "known_error": "In our tests on 28 metals, its plasma frequencies missed the measured ones by 13% in the median and were mostly too high, most of all in the magnets Fe and FeSn, at 1.7 and 2.6 times the measured."}, "notes": ["BoltzTraP2 interpolated the bands from 6072 irreducible k-points. The sums over the Fermi surface are at 300 K, without spin–orbit coupling, averaged over magnetic domains. The plasma frequency is Drude's, unscreened. All electrons are taken to have one mean free path λ, which isn't calculated. Correlations that make electrons heavier are left out.", "In reality an actinide's 5f bands are much changed by spin–orbit coupling and by correlation, which are left out, so these figures are only a rough guide wherever those bands reach the Fermi level.", "These are the figures of the magnetic order that is given, and can change much with that order.", "The remaining notes are on the crystal's structure and ground state.", "A partly filled 5f shell has several states in r²SCAN, and a calculation can end in one that is up to 0.1 eV per atom above the lowest, with another gap and another ranking of the magnetic orders. In our tests, r²SCAN's volumes for metals with moments on uranium ran from 4% too small to 7% too large.", "DFT can miss strong correlation in the 5f bands of uranium, so the real states at the Fermi level may be quite different.", "r²SCAN can give a metal moments that are too large, or that the real one lacks, and can choose the wrong order."], "caution": "The crystal's structure or ground state is in some doubt; see the notes after the results.", "values": {"plasma_frequency_eV": 5.11, "rms_fermi_velocity_1e5_m_per_s": 4.95, "resistivity_times_mean_free_path_1e-16_ohm_m2": 11.5}, "structure": {"cell": {"a": 4.234}, "sites": [["U", "1a", 0, 0, 0], ["Ge", "3c", 0, 0.5, 0.5]], "relaxed_in": "r²SCAN", "starting_structure": "a measured one from the Crystallography Open Database"}, "ground_state": {"method": "r²SCAN", "program": "dft", "energy_above_hull_meV_per_atom": 0, "magnetic_order": "antiferromagnetic"}, "notes_on_the_results": {"notes": ["The remaining notes are on the crystal's structure and ground state.", "The ground state's moments on uranium are the spins alone, without the orbital moments that spin–orbit coupling brings. The real moments on uranium, and their order, may be quite different, and in many such metals they vanish.", "In its magnetic order, a distortion strains the crystal by up to 0.3%, which is averaged out in the structure that is given."]}, "run_times": {"this_property": ["r²SCAN single point with band energies, 17 runs (8 atoms, 576 k-points, spin-polarised): from 18 s (bands at 60 k-points) to 72 s (bands at 1,088 k-points) on 16 vCPUs, summing to 14 min.", "BoltzTraP2, band interpolation and Boltzmann transport, 5 runs (8 atoms, 12 bands): from 9 s (60 irreducible k-points) to 46 s (2,176 irreducible k-points) on 4 vCPUs (AMD EPYC), summing to 97 s.", "BoltzTraP2, band interpolation and Boltzmann transport (8 atoms, 12 bands, 6,072 irreducible k-points): 3.1 min on 32 vCPUs (Intel Xeon).", "Together these used 5.4 vCPU-hours."]}}